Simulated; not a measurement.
{"formula": "Zr3Al2", "space_group": "P4_2/mnm", "property": "Bader charges", "method": {"name": "r²SCAN, with Bader's analysis of the density", "program": "our DFT code", "known_error": "In our tests on over 100 crystals, our DFT code's and VASP's mean charges of an element differed by 0.01 e in the median, and by about 0.3 e at most, in perchlorates, where our DFT code's match a calculation with all the electrons."}, "notes": ["Sites are numbered by element in the order of the structure's list, and are given only where an element's atoms differ by 0.05 e or more.", "A Bader charge is not an oxidation state: in a salt it's usually smaller, and in an alloy it also counts how the atoms share the space.", "Our own script averages the atoms' charges, and gives any maximum of the density on a bond between two like atoms of a non-metal or metalloid to those atoms.", "Electrons between the atoms, as in an electride, count as an atom's unless the density has a maximum there."], "caution": "The crystal's structure or ground state is in some doubt; see the notes after the results.", "structure": {"cell": {"a": 7.66, "c": 6.977}, "sites": [["Zr", "4d", 0, 0.5, 0.25], ["Zr", "4f", 0.1582, 0.1582, 0], ["Zr", "4g", 0.3025, 0.6975, 0], ["Al", "8j", 0.3792, 0.3792, 0.2151]], "relaxed_in": "r²SCAN", "starting_structure": "a calculated one from the Materials Project"}, "values": {"mean_charges_e": {"Zr": 0.83, "Al": -1.25}, "charges_of_unlike_sites_e": {"Zr1": 0.74, "Zr2": 0.97, "Zr3": 0.79}, "mean_basin_volumes_Å3": {"Zr": 19.1, "Al": 22.5}}, "ground_state": {"method": "r²SCAN", "program": "our DFT code", "energy_above_hull_meV_per_atom": 37, "magnetic_order": "none"}, "notes_on_the_results": {"notes": ["The remaining notes are on the crystal's structure and ground state.", "Learned potentials relaxed some other structures of this formula and put them higher, and DFT didn't calculate them, so one may still be lower."]}, "run_times": {"this_property": ["Our DFT code, r²SCAN single point with Bader charges (20 atoms, 250 k-points): 18 s on 16 vCPUs (AMD EPYC)."]}}